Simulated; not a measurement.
{"formula": "CaSnF6", "space_group": "Fm-3m", "property": "Seebeck coefficient against doping and temperature", "of": {"carriers": "electrons"}, "method": {"name": "Boltzmann equation at a constant relaxation time, on r²SCAN's bands with spin–orbit coupling", "program": "The DFT code and BoltzTraP2 26.3.1"}, "notes": ["BoltzTraP2 interpolated the bands from 30 k-points that symmetry leaves distinct, and misses further points near the edges by about 1 meV.", "Each mass is that of one parabolic band with as many electrons and the same conductivity or Seebeck coefficient.", "While one sign of carrier conducts, the coefficient depends on how the relaxation time changes with energy, and not on its length. The second set of values has scattering in proportion to the density of states, which in doped crystals missed measurements by more, nearly always falling short, and sometimes had the wrong sign.", "The highest power factor is sought among the dopings of 10¹⁷ to 10²¹ per cm³ that give the coefficient the carriers' own sign, and leave the Fermi level within 0.5 eV of the gap.", "Doping only moves the Fermi level in the static crystal's bands, which is crude at 10²¹ per cm³. Phonon drag and polarons are left out, and whether the crystal can be so doped or so heated isn't calculated.", "The remaining notes are on the crystal's structure and ground state.", "The gap of a halide in r²SCAN is typically 25 to 35% too narrow, by our tests."], "caution": "Some of these results are doubtful; see the notes after them.", "values": {"net_doping_per_cm3": [1e+18, 1e+19, 1e+20, 1e+21], "seebeck_coefficient_microvolt_per_K": {"300 K": [-455, -261, -97, -23], "600 K": [-546, -349, -165, -46], "900 K": [-600, -402, -212, -68]}, "seebeck_coefficient_with_scattering_by_density_of_states_microvolt_per_K": {"300 K": [-403, -213, -65, -4], "600 K": [-494, -298, -120, -8], "900 K": [-544, -347, -159, -15]}, "conductivity_over_relaxation_time_1e18_per_ohm_m_s": {"300 K": [0.037, 0.37, 3.5, 27], "600 K": [0.035, 0.35, 3.4, 26], "900 K": [0.033, 0.33, 3.2, 25]}, "fermi_level_above_the_conduction_band_bottom_eV": {"300 K": [-0.07, -0.01, 0.1, 0.42], "600 K": [-0.2, -0.08, 0.07, 0.41], "900 K": [-0.35, -0.17, 0.04, 0.39]}, "conductivity_mass_in_electron_masses": {"300 K": [0.76, 0.77, 0.8, 1.0], "600 K": [0.8, 0.8, 0.83, 1.1], "900 K": [0.85, 0.85, 0.88, 1.1]}, "seebeck_mass_in_electron_masses": {"300 K": [0.74, 0.74, 0.75, 0.77], "600 K": [0.75, 0.75, 0.76, 0.78], "900 K": [0.76, 0.76, 0.76, 0.78]}, "highest_power_factor_over_relaxation_time_1e10_W_per_m_K2_s": {"300 K": 3.5, "600 K": 9.4, "900 K": 16}, "doping_at_that_power_factor_per_cm3": {"300 K": 6e+19, "600 K": 1e+20, "900 K": 3e+20}, "seebeck_coefficient_at_that_power_factor_microvolt_per_K": {"300 K": -132, "600 K": -139, "900 K": -145}, "gap_of_these_bands_eV": 6.66}, "structure": {"cell": {"a": 8.427}, "sites": [["Ca", "4a", 0, 0, 0], ["Sn", "4b", 0.5, 0.5, 0.5], ["F", "24e", 0.2664, 0, 0]], "relaxed_in": "r²SCAN", "starting_structure": "a calculated one from the Materials Project"}, "ground_state": {"method": "r²SCAN", "program": "dft", "energy_above_hull_meV_per_atom": 0, "magnetic_order": "none"}, "notes_on_the_results": {"notes": ["The bands have a gap of 6.66 eV, against a gap of 6.67 eV without spin–orbit coupling.", "Within 0.3 eV of their bottom, the conduction bands have minima at Γ (one valley)."], "on_the_method": {"known_error": "In our only tests with gaps over 1 eV in r²SCAN, on three oxides and TiCoSb, whose gaps reach 2.2 eV, it fell short of all 14 measured coefficients, typically by a third."}}, "run_times": {"this_property": ["r²SCAN+SOC single point with band energies (8 atoms, 4×4×4 k-mesh, bands at 20 k-points): 12 s on 4 vCPUs (AMD EPYC).", "r²SCAN+SOC single point with band energies (8 atoms, 4×4×4 k-mesh, bands at 38 k-points): 8 s on 16 vCPUs (AMD EPYC).", "BoltzTraP2, band interpolation and Boltzmann transport (8 atoms, 14 bands, 30 irreducible k-points): 8 s on 4 vCPUs (Intel Xeon).", "BoltzTraP2, band interpolation and search for valleys (8 atoms, 14 bands, 30 irreducible k-points): 3 s on 4 vCPUs (Intel Xeon).", "Together these used 3.7 vCPU-minutes."]}}